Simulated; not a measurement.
{"material": "amorphous SiO₂/largely crystalline HfO₂ with an oxide layer of 75% Nd and 25% Mo", "family": "dipole layers between amorphous silica and largely crystalline hafnia", "design": {"dopant": "Nd", "codopant": "Mo", "share": 25}, "added_cations_1e14_per_cm2": {"Mo": 1.81, "Nd": 5.44}, "method": "Learned potentials made this structure. NEP89 quenched the two films, and PET-MAD relaxed them, and then, with every mass set to 25 u, melted the middle of the stack at 5000 K, held it at 3200 K for 4.5 ps, cooled it to 1400 K in 9 ps and then to 100 K, and relaxed it. r²SCAN in our DFT code at 500 eV (PAW, Γ point, dipole correction) then relaxed it for up to 12 steps, towards 0.12 eV/Å. Atoms tagged 0 stayed where the potentials put them, and those tagged 2 moved as one body. The undoped stacks' and crystalline oxides' values were calculated beforehand in our DFT code, with the same PAW files. A threshold shift is the vacuum step of a blank, which is the same stack with a layer of HfO₂, less this stack's. The learned potential is poor for open 4f shells, so it melted La in place of Nd, and only the DFT relaxation tells the two apart. There Nd is trivalent, with its 4f electrons held in the core, so their levels are left out of the gap.", "check_against_measurements": "This method missed its check: for six elements, differences between mean shifts were 0.32 V off, where 0.25 was allowed and predicting no change gives 0.44. That supports a large change's direction, and not its size. The other quantities are unchecked. No measured shift was compared for Mo. No measured shift was compared for Nd.", "limits": "There is no silicon channel, gate metal or fixed charge, and the layer was put at the interface by hand. The potentials have no explicit long-range electrostatics. PET-MAD's energies favour large dipoles more than r²SCAN's do, so it probably exaggerates differences between layers. The slab's free faces can set its gap. The melt's height is fixed by an assumed volume for each oxide, which the added thickness mostly repeats.", "note": "This is one small glass. Its step scatters from glass to glass by 0.6 to 1.2 V, depending on the layer, so only the mean of many is a prediction. A state's shares are as our DFT code divides it among the atoms, and another division would give other shares.", "caution": "Some of these results are doubtful; see the notes after them.", "zero_of_the_shifts": "The blank only adds HfO₂ to HfO₂, which should shift nothing, yet its vacuum step lies 0.26 ± 0.05 V from that of the stack with no layer, for an unknown cause. So the zero of these shifts is unsure by about that much, and those from the blank were mostly more negative than the measured ones.", "threshold_shift_of_all_cells_V": {"mean": -0.444, "standard_error": 0.076, "cells": 126, "mean_from_the_stack_with_no_layer": -0.181}, "r2SCAN": {"vacuum_step_hafnia_less_silica_eV": 0.221, "slab_gap_eV": 2.535, "highest_filled_state_shares": {"O": 0.95, "Si": 0.0, "Hf": 0.05, "Mo": 0.0, "Nd": 0.0}, "lowest_empty_state_shares": {"O": 0.38, "Si": 0.0, "Hf": 0.04, "Mo": 0.56, "Nd": 0.02}, "threshold_shift_V": -1.814, "largest_force_left_eV_per_angstrom": 1.15, "dopants": {"Mo": {"effective_coordination_number": 4.49, "oxygen_bond_angstrom": 1.831, "share_of_its_oxygens_on_Si": 0.0, "share_of_its_oxygens_on_Hf": 0.8}, "Nd": {"effective_coordination_number": 5.71, "oxygen_bond_angstrom": 2.407, "share_of_its_oxygens_on_Si": 0.46, "share_of_its_oxygens_on_Hf": 0.54}}, "Si_O_Si_bridges": 42, "oxygens_on_one_Si": 12, "O_O_bonds": 0}, "structure_from_the_learned_potentials": {"cell_angstrom": [10.5, 10.5, 30.0], "elements": "O O O Si O O Si O O Si Si Si O O Si Si O Si O Si O Si Si Si O O Si O Si O O O Si Si O O Si O O Si O O Si O O O O O O O O O O Si O Si Si O O Si O O O O O O O O Si O O O O O O O Hf Hf Hf Hf Hf Hf O Hf O Hf O O O O Hf O Hf O O O Hf O O Hf O O O O O O Hf Hf O O O O Hf Hf O O O O O O O O O O Hf O O O O O Hf Hf Hf Hf O Hf O Hf O O O O O Hf O O O O Mo O Mo O O Nd Nd O O O Nd O Nd O Nd O O O Nd", "tags": "10010000100000111011110111110010001010000100001011110011000110000111010121122221211111121222112222112211111121212121211121222121221122221212122111111111111111111111111", "positions_angstrom": [[4.762, 9.904, 12.223], [1.394, 6.51, 7.531], [8.62, 4.161, 5.274], [1.144, 6.357, 10.856], [8.257, 10.079, 8.813], [5.277, 7.773, 5.745], [3.845, 8.242, 6.313], [9.301, 0.424, 6.712], [5.069, 8.451, 10.14], [4.896, 7.31, 9.024], [1.675, 0.043, 8.899], [8.517, 4.153, 8.402], [9.757, 8.275, 7.445], [2.667, 0.768, 7.862], [8.576, 10.215, 10.418], [7.762, 2.626, 10.559], [8.864, 1.456, 13.819], [6.628, 7.547, 6.599], [4.67, 5.824, 9.611], [4.604, 0.412, 13.554], [7.289, 2.928, 12.1], [6.465, 3.108, 16.051], [4.367, 3.67, 6.316], [5.841, 8.907, 11.506], [9.97, 9.491, 10.892], [0.204, 5.545, 11.886], [0.667, 4.964, 13.375], [4.542, 4.829, 12.042], [2.022, 5.938, 6.148], [6.277, 7.185, 8.166], [7.292, 9.581, 11.191], [3.202, 4.806, 6.182], [3.911, 0.792, 6.852], [8.727, 9.536, 7.363], [6.532, 2.181, 9.615], [3.847, 7.892, 7.917], [1.026, 9.42, 11.476], [3.892, 2.138, 5.894], [4.679, 3.568, 7.906], [0.535, 7.675, 8.252], [0.061, 2.708, 6.442], [1.128, 3.4, 13.454], [7.195, 4.681, 5.944], [7.486, 8.92, 6.532], [1.434, 8.998, 8.495], [0.747, 5.16, 5.432], [1.193, 9.861, 12.992], [3.81, 9.864, 6.071], [0.192, 6.877, 9.633], [8.692, 1.306, 10.773], [5.958, 7.6, 12.434], [4.169, 3.085, 10.1], [7.202, 4.192, 7.482], [10.064, 4.243, 6.093], [7.042, 4.52, 16.684], [3.925, 4.685, 10.54], [5.148, 2.332, 8.834], [7.341, 6.294, 5.883], [0.371, 0.977, 8.698], [7.409, 2.002, 13.523], [1.935, 10.408, 10.494], [2.702, 7.331, 5.559], [9.688, 4.899, 7.545], [8.979, 2.593, 8.518], [5.714, 4.137, 5.466], [2.378, 5.321, 10.521], [6.169, 0.96, 13.689], [8.166, 4.195, 10.025], [9.943, 1.676, 7.567], [4.856, 3.174, 15.963], [5.21, 1.019, 7.848], [3.98, 9.891, 14.663], [9.984, 0.894, 24.726], [9.521, 8.25, 19.616], [3.006, 4.574, 21.099], [1.235, 3.287, 22.71], [2.987, 4.704, 23.192], [1.234, 2.042, 24.298], [8.24, 7.286, 24.302], [3.252, 2.642, 17.332], [6.486, 4.706, 23.191], [9.631, 8.553, 17.543], [6.612, 9.62, 21.107], [8.382, 9.848, 20.262], [1.657, 7.839, 11.452], [6.123, 0.857, 18.404], [8.322, 4.403, 18.974], [8.246, 8.536, 22.719], [1.878, 1.5, 16.521], [1.236, 5.815, 22.911], [9.987, 9.951, 23.204], [1.238, 8.536, 22.718], [1.204, 3.785, 20.231], [10.029, 4.536, 21.114], [9.99, 8.583, 24.681], [2.986, 8.585, 24.674], [8.236, 2.04, 24.296], [2.984, 3.337, 24.667], [5.025, 1.103, 20.227], [8.531, 3.245, 20.534], [9.985, 3.336, 24.672], [4.735, 0.566, 22.908], [5.971, 8.6, 15.883], [7.137, 1.814, 16.775], [1.812, 6.948, 20.59], [8.092, 9.953, 18.258], [6.437, 4.817, 18.683], [1.951, 6.072, 16.865], [4.738, 5.819, 22.903], [7.862, 1.406, 19.808], [6.483, 3.336, 24.662], [5.675, 2.938, 18.628], [2.984, 9.953, 23.201], [4.705, 9.503, 20.541], [2.991, 6.142, 24.72], [10.09, 10.074, 16.348], [8.238, 0.563, 22.912], [10.335, 2.468, 19.63], [4.518, 7.345, 20.386], [5.12, 9.5, 18.642], [2.985, 0.896, 24.723], [5.735, 6.514, 17.697], [1.234, 0.564, 22.913], [4.733, 3.293, 22.708], [6.485, 9.954, 23.2], [8.131, 7.168, 16.982], [6.487, 6.143, 24.719], [3.131, 7.116, 18.194], [8.242, 3.287, 22.71], [8.238, 5.816, 22.908], [9.094, 5.362, 16.096], [4.584, 3.086, 20.472], [4.734, 2.042, 24.292], [4.739, 7.289, 24.298], [9.986, 6.141, 24.724], [9.987, 4.702, 23.196], [10.153, 10.211, 21.099], [1.238, 7.288, 24.303], [5.144, 6.157, 14.799], [6.488, 8.585, 24.672], [1.139, 9.082, 18.43], [4.737, 8.541, 22.716], [6.483, 0.896, 24.721], [0.972, 8.814, 20.401], [2.836, 2.621, 19.354], [6.462, 4.154, 20.834], [6.988, 3.29, 14.487], [9.896, 5.284, 14.288], [3.272, 6.272, 19.788], [9.774, 3.565, 16.471], [6.341, 6.957, 16.059], [3.581, 1.634, 13.405], [2.584, 4.318, 16.247], [3.507, 3.836, 14.024], [3.162, 9.582, 17.014], [4.43, 1.016, 17.318], [7.655, 6.294, 14.784], [2.765, 9.757, 20.948], [3.432, 7.773, 13.668], [0.05, 6.638, 16.831], [9.578, 1.628, 17.524], [2.023, 5.803, 13.755], [6.777, 5.513, 12.884], [4.402, 4.861, 19.211], [1.661, 5.072, 18.769], [2.625, 7.635, 15.757], [0.62, 1.174, 14.328]]}, "structure_after_r2SCAN": {"cell_angstrom": [10.5, 10.5, 30.0], "elements": "O O O Si O O Si O O Si Si Si O O Si Si O Si O Si O Si Si Si O O Si O Si O O O Si Si O O Si O O Si O O Si O O O O O O O O O O Si O Si Si O O Si O O O O O O O O Si O O O O O O O Hf Hf Hf Hf Hf Hf O Hf O Hf O O O O Hf O Hf O O O Hf O O Hf O O O O O O Hf Hf O O O O Hf Hf O O O O O O O O O O Hf O O O O O Hf Hf Hf Hf O Hf O Hf O O O O O Hf O O O O Mo O Mo O O Nd Nd O O O Nd O Nd O Nd O O O Nd", "tags": "10010000100000111011110111110010001010000100001011110011000110000111010121122221211111121222112222112211111121212121211121222121221122221212122111111111111111111111111", "positions_angstrom": [[4.784, 9.838, 12.271], [1.394, 6.51, 7.531], [8.62, 4.161, 5.274], [1.169, 6.47, 10.958], [8.257, 10.079, 8.813], [5.277, 7.773, 5.745], [3.845, 8.242, 6.313], [9.301, 0.424, 6.712], [5.074, 8.494, 10.094], [4.896, 7.31, 9.024], [1.675, 0.043, 8.899], [8.517, 4.153, 8.402], [9.757, 8.275, 7.445], [2.667, 0.768, 7.862], [8.584, 10.24, 10.411], [7.774, 2.642, 10.534], [8.817, 1.655, 13.817], [6.628, 7.547, 6.599], [4.606, 5.827, 9.57], [4.589, 0.524, 13.478], [7.269, 2.981, 12.042], [6.379, 3.348, 15.936], [4.367, 3.67, 6.316], [5.868, 8.903, 11.464], [9.977, 9.516, 10.838], [0.214, 5.784, 12.105], [0.956, 5.258, 13.508], [4.635, 4.762, 11.942], [2.022, 5.938, 6.148], [6.277, 7.185, 8.166], [7.284, 9.642, 11.173], [3.202, 4.806, 6.182], [3.911, 0.792, 6.852], [8.727, 9.536, 7.363], [6.537, 2.208, 9.6], [3.847, 7.892, 7.917], [1.014, 9.534, 11.497], [3.892, 2.138, 5.894], [4.679, 3.568, 7.906], [0.535, 7.675, 8.252], [0.061, 2.708, 6.442], [1.182, 3.648, 13.573], [7.195, 4.681, 5.944], [7.486, 8.92, 6.532], [1.434, 8.998, 8.495], [0.747, 5.16, 5.432], [1.037, 10.142, 12.957], [3.81, 9.864, 6.071], [0.232, 6.897, 9.668], [8.703, 1.333, 10.757], [6.032, 7.539, 12.282], [4.116, 3.068, 10.048], [7.202, 4.192, 7.482], [10.064, 4.243, 6.093], [6.949, 4.776, 16.511], [3.88, 4.673, 10.512], [5.148, 2.332, 8.834], [7.341, 6.294, 5.883], [0.371, 0.977, 8.698], [7.345, 2.092, 13.49], [1.957, 10.454, 10.481], [2.702, 7.331, 5.559], [9.688, 4.899, 7.545], [8.979, 2.593, 8.518], [5.714, 4.137, 5.466], [2.338, 5.348, 10.577], [6.18, 0.986, 13.64], [8.178, 4.222, 10.015], [9.943, 1.676, 7.567], [4.777, 3.374, 15.872], [5.21, 1.019, 7.848], [3.87, 10.128, 14.626], [9.877, 1.321, 24.526], [9.413, 8.637, 19.471], [2.89, 4.97, 20.902], [1.128, 3.714, 22.51], [2.88, 5.131, 22.992], [1.127, 2.468, 24.098], [8.133, 7.713, 24.101], [3.114, 2.912, 17.204], [6.379, 5.132, 22.991], [9.532, 8.891, 17.418], [6.476, 10.028, 20.902], [8.272, 10.234, 20.124], [1.676, 7.979, 11.486], [5.987, 1.141, 18.272], [8.221, 4.884, 18.749], [8.139, 8.962, 22.519], [1.782, 1.73, 16.374], [1.129, 6.242, 22.711], [9.88, 10.377, 23.004], [1.131, 8.963, 22.518], [1.098, 4.112, 20.068], [9.922, 4.922, 20.911], [9.883, 9.009, 24.481], [2.879, 9.011, 24.474], [8.129, 2.466, 24.096], [2.877, 3.764, 24.466], [4.911, 1.439, 20.049], [8.418, 3.688, 20.314], [9.878, 3.762, 24.472], [4.628, 0.993, 22.707], [5.86, 8.537, 15.178], [7.052, 2.062, 16.655], [1.663, 7.33, 20.354], [7.932, 10.269, 18.116], [6.286, 5.156, 18.476], [1.74, 6.323, 16.615], [4.63, 6.246, 22.703], [7.804, 1.783, 19.61], [6.376, 3.762, 24.462], [5.59, 3.261, 18.464], [2.877, 10.379, 23.0], [4.574, 9.785, 20.36], [2.884, 6.568, 24.52], [9.986, 10.422, 16.217], [8.131, 0.989, 22.712], [10.202, 2.866, 19.401], [4.372, 7.668, 20.177], [4.951, 9.764, 18.451], [2.878, 1.323, 24.522], [5.584, 6.765, 17.274], [1.126, 0.991, 22.713], [4.626, 3.719, 22.508], [6.378, 10.38, 23.0], [7.999, 7.528, 16.64], [6.38, 6.569, 24.519], [2.958, 7.407, 17.963], [8.134, 3.714, 22.51], [8.131, 6.242, 22.708], [9.131, 5.612, 16.119], [4.49, 3.428, 20.292], [4.627, 2.469, 24.092], [4.632, 7.715, 24.098], [9.879, 6.567, 24.524], [9.88, 5.129, 22.996], [10.057, 10.618, 20.91], [1.13, 7.714, 24.102], [5.285, 6.021, 14.503], [6.381, 9.011, 24.472], [1.05, 9.499, 18.266], [4.63, 8.968, 22.516], [6.376, 1.322, 24.52], [0.875, 9.207, 20.228], [2.73, 2.937, 19.23], [6.374, 4.53, 20.62], [6.825, 3.426, 14.34], [10.739, 5.85, 14.848], [3.106, 6.599, 19.563], [9.563, 3.734, 16.26], [6.423, 7.034, 15.712], [3.693, 1.8, 13.167], [2.573, 4.594, 16.107], [3.602, 3.934, 13.944], [3.031, 9.85, 16.859], [4.288, 1.294, 17.209], [7.878, 6.221, 14.55], [2.661, 10.149, 20.772], [3.79, 7.87, 13.713], [-0.12, 6.989, 17.089], [9.379, 1.863, 17.453], [2.442, 5.944, 13.412], [6.793, 5.446, 12.706], [4.294, 5.204, 19.018], [1.563, 5.348, 18.587], [2.537, 7.83, 15.567], [0.518, 1.375, 14.342]]}, "notes_on_the_results": {"known_limit": "Where our DFT code holds a lanthanide's 4f shell in the core, it uses pslibrary's PAW files with an added f projector. That projector was set by agreement with VASP, so a repeat in VASP isn't wholly independent. "}, "run_times": ["melt and quench of 2 cells with the learned potential PET-MAD, 64 runs (167 atoms): 3,159 to 6,174 s each on 4 vCPUs (AMD EPYC).", "r²SCAN relaxation in our DFT code, 128 runs (167 atoms): 173 to 892 s each on 16 vCPUs (AMD EPYC, Intel Xeon).", "HSE06 single point in our DFT code, 4 runs (167 atoms): 528 to 905 s each on 16 vCPUs (AMD EPYC)."]}